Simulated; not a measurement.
{"fragment": "SiHI2", "formula": "SiHI2", "covered_by": "Si*, 12 in the cell, or 8.8 a nm²", "face": "C54-TiSi₂(111)", "about": "Part of a network of reactions for the thermal atomic layer deposition of TiSi2 on itself. The slab was cut from the crystal at rev-vdW-DF2's lattice (a = 4.805, b = 8.267, c = 8.541 Å), and is 6.9 Å thick, with its lowest 42% of atoms held and Si outermost. In rev-vdW-DF2 it had the lowest surface energy of 26 endings of 9 low-index faces that aren't polar, each in its smallest cell, at chemical potentials midway between those of the film's equilibria with its two neighbouring solids. In rev-vdW-DF2's tests of this slab with Cl, CO and an adatom, a finer k-mesh than the energies' moved an energy of adsorption by up to 0.01 eV (1.1%), a wider cell (where the site was the same) by 0.006 eV (0.5%), and more held layers by 0.04 eV (3.5%), where the percentages are of those energies' mean size. The film is taken to be this form of the crystal, though it may grow in another, or be amorphous.", "method": "Plane-wave PAW DFT in our DFT code. rev-vdW-DF2 made the structures and vibrations, from starts that learned potentials proposed, and r²SCAN+rVV10, optB88-vdW and RPBE are single points on those structures. optB88-vdW is close kin to rev-vdW-DF2, so their agreement shows little. RPBE has no dispersion, so it binds large fragments too weakly, to the slab and to each other. A star marks what is adsorbed. Energies are electronic, with no zero-point energy unless they say so. PET-MAD ran with D3 dispersion. The slab is Ti24Si48, with its lowest 30 atoms held, in a cell of 1.36 nm² by 25 Å, with a dipole correction. Its k-mesh is 2×2 shifted for structures and 3×3 for energies, which are extrapolated from a Gaussian smearing of 0.2 eV. Each energy had a search for lower electronic states. rev-vdW-DF2's also tested for a magnet, and the other methods have spin only where it found one. In a bond or a structure the slab's atoms are marked (s) and the layer's (l), and z is from the slab's highest atom under the layer alone. Atoms count as bonded within 1.22 times the sum of their covalent radii plus 0.1 Å, and hollows of different stacking aren't told apart. Wavenumbers are with the slab held still, so by the reduced mass the stretch of a bond to one of its atoms is too low, by up to about half where that atom is much the lighter. The layer is held still too, so the stretch of a heavy atom's bond to one of its light atoms can be several times too low. The layer serves as the surface. Its atoms stay near their places in the lowest arrangement found in which all touch the slab, and none of the slab's moves by over about 1.8 Å. Each energy is taken against that layer alone. Whatever the equation names is added to the whole layer. Whether such a layer would form, or last at a process's temperature, isn't tested here.", "the_layer_alone_in_rev-vdW-DF2": {"copies_by_their_bonds": {"Si to 4 Si and 2 Ti": 6, "Si to 2 Si and 1 Ti": 6}, "contacts_of_bonding_length_between_copies": {"Si–Si": 12}, "it_rebuilds_the_face": "It moves atoms of the slab by up to about 1.2 Å."}, "known_errors": ["Against 9 binding energies of H, O and small molecules on Ru, Rh and Ir, derived from measurements, the mean absolute error was 0.33 eV (29% of the mean size) in rev-vdW-DF2, 0.49 (43%) in r²SCAN+rVV10, 0.33 (29%) in optB88-vdW and 0.29 (25%) in RPBE. In rev-vdW-DF2, all of them were too strong. RPBE's error is mostly that of NH₃ and two alkanes, which it binds too weakly or not at all. In rev-vdW-DF2, 7 differences between them of over 0.2 eV (0.61 on average) were 25% off, and 100% had the right sign. So rev-vdW-DF2 missed our pass mark (0.2 eV and 25%, with differences under 50% off and 85% right in sign). Trends between faces are barely tested. No measured case had a halogen, a precursor or a large ligand, or was on Mo or a compound.", "That check is of clean faces. Among spectators only two values were checked, water's binding among O on Ru and CO's barrier to burning among O on Rh (with 0.44 of a layer, against the measured 0.5), and the mean absolute error was 0.18 eV (20% of the mean size) in rev-vdW-DF2, 0.33 (37%) in r²SCAN+rVV10, 0.18 (21%) in optB88-vdW and 0.27 (30%) in RPBE. These are too few for a pass.", "A lower arrangement may exist. A fragment that is no step's reactant has seldom had such a start.", "Of 161 random states and tops on covered faces, a search twice as long from another seed found one lower by over 0.1 eV for 29 (18%), by 1.12 eV at most, and only a higher one for 25. It found one for 1 of the 2 that had none.", "In 14 random cases with no spin in the narrower cells, VASP's r²SCAN+rVV10 gave the saddles' heights over their two ends within 0.008 eV of this program's on average (1.0% of their mean size), and 0.04 eV at worst."], "search": "The learned potential PET-MAD relaxed 112 starts, and then 64 changes to the lowest. Another learned potential relaxed the lowest again, with more starts. DFT relaxed 5 of the proposed structures.", "reaction": "2 HI(g) + SiH4(g) → SiHI2* + 2.5 H2(g)", "its_energy_eV": {"covered": {"rev-vdW-DF2": -2.32, "r²SCAN+rVV10": -2.42, "optB88-vdW": -2.4, "RPBE": -1.39, "range": "1.03 eV, 48% of their mean size (0.10 eV without RPBE)", "signs": "agree"}, "clean": {"rev-vdW-DF2": -2.48, "r²SCAN+rVV10": -2.45, "optB88-vdW": -2.49, "RPBE": -1.47}}, "rise_from_the_clean_face_eV": {"rev-vdW-DF2": 0.16, "r²SCAN+rVV10": 0.04, "optB88-vdW": 0.09, "RPBE": 0.08, "range": "0.12 eV, of values near zero (0.12 eV without RPBE)", "signs": "agree"}, "in_rev-vdW-DF2": {"bonded": "Si to 1 Si", "bonded_on_the_clean_face": "I to 1 Si; Si to 1 Si and 1 Ti", "bonds_to_the_slab_Å": {"Si2–Si(l)": [2.33]}, "own_bonds_Å": {"I1–Si2": 2.47, "Si2–H3": 1.49, "Si2–I4": 2.47}, "bader_charge_e": -0.03, "bader_charges_e": {"I1": -0.47, "Si2": 1.52, "H3": -0.61, "I4": -0.47}, "work_function_eV": {"the_layer_alone": 5.03, "with_it": 4.95}, "wavenumbers_cm-1": "16 17 21 46 53 89 253 342 363 640 676 2141", "structure_Å": "I1 0.00 0.00 3.89; Si2 0.11 2.39 3.28; H3 -0.98 3.10 4.02; I4 2.26 3.41 3.94; Si(l) -0.08 2.51 0.96"}, "run_times": ["a search for a fragment's layers with the learned potential PET-MAD (102 atoms): 2,171 s on 16 vCPUs (AMD EPYC).", "anneals by molecular dynamics, and relaxations with a learned potential, and not DFT (84 atoms): 143 s on one shared H100.", "relaxations with a learned potential, and not DFT, 2 runs (84 to 88 atoms): 1 to 23 s each on one shared H100.", "rev-vdW-DF2 relaxation of a slab in our DFT code, 7 runs (84 to 88 atoms): 62 to 299 s each on 16 vCPUs (AMD EPYC, Intel Xeon).", "rev-vdW-DF2 single point on a slab in our DFT code, with a search for lower electronic states, 4 runs (84 to 88 atoms): 19 to 518 s each on 16 vCPUs (AMD EPYC, Intel Xeon).", "a search for a fragment's poses with the learned potential PET-MAD (88 atoms): 627 s on 16 vCPUs (Intel Xeon).", "r²SCAN+rVV10 single point on a slab in our DFT code, with a search for lower electronic states, 2 runs (84 to 88 atoms): 125 to 410 s each on 16 vCPUs (AMD EPYC, Intel Xeon).", "optB88-vdW single point on a slab in our DFT code, with a search for lower electronic states, 2 runs (84 to 88 atoms): 71 to 162 s each on 16 vCPUs (Intel Xeon).", "RPBE single point on a slab in our DFT code, with a search for lower electronic states, 2 runs (84 to 88 atoms): 32 to 77 s each on 16 vCPUs (Intel Xeon).", "rev-vdW-DF2 force constants of an adsorbate by finite differences in our DFT code (88 atoms): 492 s on 16 vCPUs (Intel Xeon)."]}